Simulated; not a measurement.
{"formula": "TiVO4", "space_group": "C2/m", "property": "band gap and magnetic moments under pressure", "method": {"name": "r²SCAN+U (U = 1.4 eV on Ti and 1 eV on V), from cells of slightly less and more volume with the shape and atoms relaxed, at 0 K", "program": "dft", "known_error": "In our tests of r²SCAN on nine mostly stiff crystals without moments, the gap's dE/d ln V was on average 1.0 eV from the measured one and its dE/dP 7 meV per GPa, though a soft crystal's error per GPa can be many times that, and those tests say nothing of a magnet's slopes."}, "notes": ["The remaining notes are on the crystal's structure and ground state.", "r²SCAN+U can choose the wrong magnetic order, or give one to a crystal that really has none.", "A U can give moments to a compound with one d electron that really has none, as it does the metal SrVO₃, and VO₂, whose ions really pair."], "caution": "The crystal's structure or ground state is in some doubt; see the notes after the results.", "values": {"gap_slope_with_pressure_meV_per_GPa": -14.4, "gap_slope_with_log_volume_eV": 2.55, "least_direct_gap_slope_with_log_volume_eV": 2.27, "log_moment_slope_with_log_volume": 0.5, "hydrostatic_bulk_modulus_GPa": 177}, "structure": {"cell": {"a": 12.203, "b": 3.741, "c": 6.449, "beta": 106.91}, "sites": [["Ti", "4i", 0.1006, 0, 0.197], ["V", "4i", 0.1982, 0, 0.7809], ["O", "4i", 0.0576, 0, 0.8724], ["O", "4i", 0.1338, 0, 0.5147], ["O", "4i", 0.2614, 0, 0.1455], ["O", "4i", 0.3594, 0, 0.7855]], "relaxed_in": "r²SCAN+U (U = 1.4 eV on Ti and 1 eV on V)", "starting_structure": "a calculated one from the Alexandria database"}, "ground_state": {"method": "r²SCAN+U", "program": "dft", "energy_above_hull_meV_per_atom": 2, "band_gap_eV": 1.24, "magnetic_order": "ferromagnetic", "kind_of_order_is_decided_in_this_method": false}, "notes_on_the_results": {"notes": ["With 2% less and more volume (steps of 0.02 in ln V), and the shape and atoms relaxed, in the same magnetic order, the pressure changes by +3.71 and −3.36 GPa, which is a bulk modulus of 177 GPa. Each 1% of volume changes a by 0.36%, b by 0.34% and c by 0.27%, and the angles too.", "The r²SCAN+U gap changes by −47 meV when squeezed and by +54 meV when stretched, so dE/d ln V is 2.55 eV and dE/dP is −14.4 meV per GPa.", "The least direct gap changes by −44 meV when squeezed and by +47 meV when stretched, so its dE/d ln V is 2.27 eV and its dE/dP is −12.8 meV per GPa.", "The integral of the spin density's size, which is 0.21 μB per atom, changes by −0.97% when squeezed and by +1.03% when stretched, so d ln m/d ln V is 0.50. The net moment doesn't change.", "The remaining notes are on the crystal's structure and ground state.", "The magnetic order is undecided, since the lowest states are too close to rank with confidence."]}, "run_times": {"this_property": ["r²SCAN+U relaxation in a fixed cell, 9 runs (12 atoms, 288 k-points, spin-polarised): from 30 s (3 steps) to 3.4 min (8 steps) on 16 vCPUs (AMD EPYC), summing to 16 min.", "r²SCAN+U single point with band energies, 3 runs (12 atoms, 288 k-points, spin-polarised): from 17 s (bands at 47 k-points) to 26 s (bands at 80 k-points) on 16 vCPUs, summing to 68 s.", "Together these used 4.6 vCPU-hours."]}}